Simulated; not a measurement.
{"layers_of": "CH2CHCH2", "formula": "C3H5", "series": "Only the coverage changes.", "face": "Ni₂Al₃(10-11)", "about": "Part of a network of reactions for the thermal atomic layer deposition of Ni2Al3 on itself. The slab was cut from the crystal at rev-vdW-DF2's lattice (a = 4.023, c = 4.895 Å), and is 8.5 Å thick, with its lowest 56% of atoms held and Al outermost. In rev-vdW-DF2 it had the lowest surface energy of 27 endings of 9 low-index faces that aren't polar, each in its smallest cell, at chemical potentials midway between those of the film's equilibria with its two neighbouring solids. In rev-vdW-DF2's tests of this slab with Cl, CO and an adatom, a finer k-mesh than the energies' moved an energy of adsorption by up to 0.01 eV (0.9%), a wider cell (where the site was the same) by 0.01 eV (0.9%), and more held layers by 0.04 eV (2.9%), where the percentages are of those energies' mean size.", "method": "Plane-wave PAW DFT in our DFT code. rev-vdW-DF2 made the structures and vibrations, from starts that learned potentials proposed, and r²SCAN+rVV10, optB88-vdW and RPBE are single points on those structures. optB88-vdW is close kin to rev-vdW-DF2, so their agreement shows little. RPBE has no dispersion, so it binds large fragments too weakly, to the slab and to each other. A star marks what is adsorbed. Energies are electronic, with no zero-point energy unless they say so. PET-MAD ran with D3 dispersion. The slab is Al60Ni30, with its lowest 50 atoms held, in a cell of 1.21 nm² by 27.5 Å, with a dipole correction. Its k-mesh is 2×2 shifted for structures and 3×3 for energies, which are extrapolated from a Gaussian smearing of 0.2 eV. Each energy had a search for lower electronic states. rev-vdW-DF2's also tested for a magnet, and the other methods have spin only where it found one. Each layer is the lowest that was found with every copy whole and touching the slab, and with no atom of the slab over about 1.8 Å from its site. It has to repeat with the cell, so an order that doesn't fit is missed. Copies may not come within bonding distance, of about 1.25 single bonds, except by metal, Si or B atoms, or as bare P. Nothing here tests a layer against breaking up, or against a compound of the film.", "known_errors": ["Against 9 binding energies of H, O and small molecules on Ru, Rh and Ir, derived from measurements, the mean absolute error was 0.33 eV (29% of the mean size) in rev-vdW-DF2, 0.49 (43%) in r²SCAN+rVV10, 0.33 (29%) in optB88-vdW and 0.29 (25%) in RPBE. In rev-vdW-DF2, all of them were too strong. RPBE's error is mostly that of NH₃ and two alkanes, which it binds too weakly or not at all. In rev-vdW-DF2, 7 differences between them of over 0.2 eV (0.61 on average) were 25% off, and 100% had the right sign. So rev-vdW-DF2 missed our pass mark (0.2 eV and 25%, with differences under 50% off and 85% right in sign). Trends between faces are barely tested. No measured case had a halogen, a precursor or a large ligand, or was on Mo or a compound.", "Against the 7 densest layers seen in vacuum on Ru and Rh, the mean absolute error was 0.10 of a layer (17% of the mean size) in rev-vdW-DF2, 0.14 (23%) in r²SCAN+rVV10, 0.10 (17%) in optB88-vdW and 0.08 (14%) in RPBE. Ours end where one more molecule binds by under 30 kT, partly at assumed temperatures, and Cl's and Br's were 56% and 31% too dense in rev-vdW-DF2, though slow sticking may limit the measured ones. Against 2 measured falls of binding with coverage on Ru, the mean absolute error was 0.18 eV (41% of the mean size) in rev-vdW-DF2, 0.15 (34%) in r²SCAN+rVV10, 0.18 (40%) in optB88-vdW and 0.07 (16%) in RPBE. So rev-vdW-DF2 met our pass mark (20% in the layers, and 0.2 eV and 50% in the falls). No measured case was of a large ligand, or on Mo or a compound.", "For 42 random fragments and faces, a search twice as long from another seed differed by 0.010 eV a copy on average over 216 counts (4% of their mean change with coverage), and 0.24 at worst, where no atom of the slab had moved by over 0.8 Å. Where one had, it was 0.037 eV a copy on average over 69 counts (11% of their mean change with coverage), and 0.23 at worst.", "In 54 random cases with no spin in the narrower cells, VASP's r²SCAN+rVV10 gave the changes in a copy's mean energy with coverage within 0.011 eV of this program's on average (2.4% of their mean size), and 0.05 eV at worst."], "search": "At each count the learned potential PET-MAD began 80 to 144 relaxations, of ordered and random arrangements and of changes to the lowest. Another learned potential also ranked the lowest, with short anneals. DFT relaxed up to 4 of each count, and a lower one may exist.", "reaction": "3 CH4(g) → CH2CHCH2* + 3.5 H2(g)", "how_to_read": "A further copy's energy is the mean for those added since the row before. Structures have z from the clean slab's highest atom, and leave out H. Distances between copies leave out H.", "clean_face_in_rev-vdW-DF2": {"sides_Å": [[11.72, 0.0], [-5.55, 10.32]], "repeats_of_its_smallest_cell": 5, "work_function_eV": 3.87, "highest_atoms_Å": "Ni -1.27 9.65 -1.27; Ni 0.83 1.39 -1.27; Ni 2.19 7.58 -1.27; Ni 5.64 5.52 -1.28; Ni 9.09 3.45 -1.27; Ni 6.43 2.92 -1.21; Ni 2.98 4.98 -1.21; Ni 9.88 0.86 -1.21; Ni -3.93 9.11 -1.21; Ni -0.48 7.05 -1.21; Al 5.34 1.11 0.00; Al 1.90 3.17 0.00; Al 3.25 9.36 0.00; Al 6.70 7.30 0.00; Al -1.56 5.23 0.00; Al 7.98 1.59 -0.06; Al 4.53 3.67 -0.06; Al 5.88 9.85 -0.06; Al -2.38 7.78 -0.06; Al 1.07 5.72 -0.06; Al 0.63 8.89 -0.01; Al 2.72 0.63 0.00; Al 4.08 6.82 0.00; Al 7.53 4.76 -0.01; Al -0.73 2.70 -0.01"}, "layers": [{"copies": 1, "per_nm²": 0.8, "each_further_copy_eV": {"rev-vdW-DF2": 1.6, "r²SCAN+rVV10": 1.92, "optB88-vdW": 1.49, "RPBE": 2.49, "range": "1.00 eV, 53% of their mean size (0.43 eV without RPBE)", "signs": "agree"}, "in_rev-vdW-DF2": {"copies_by_their_bonds": {"C to 1 Al (×3)": 1}, "bonds_to_the_slab_Å": {"C–Al": "2.04 to 2.06"}, "mean_bader_charge_e": -1.88, "work_function_eV": 4.09, "largest_move_of_a_slab_atom_Å": 0.34, "structure_Å": "C 6.49 -2.31 2.14; C 7.18 -3.67 2.07; C 8.71 -3.64 2.14"}}, {"copies": 2, "per_nm²": 1.7, "each_further_copy_eV": {"rev-vdW-DF2": 1.83, "r²SCAN+rVV10": 2.09, "optB88-vdW": 1.74, "RPBE": 2.67, "range": "0.93 eV, 45% of their mean size (0.35 eV without RPBE)", "signs": "agree"}, "mean_of_all_copies_eV": {"rev-vdW-DF2": 1.71, "r²SCAN+rVV10": 2.01, "optB88-vdW": 1.62, "RPBE": 2.58}, "in_rev-vdW-DF2": {"copies_by_their_bonds": {"C to 1 Al (×3)": 1, "C to 1 Al (×2)": 1}, "bonds_to_the_slab_Å": {"C–Al": "2.04 to 2.20"}, "to_the_nearest_other_copy_Å": "4.47", "mean_bader_charge_e": -1.37, "work_function_eV": 3.9, "largest_move_of_a_slab_atom_Å": 0.35, "structure_Å": "C 6.64 4.68 2.12; C 5.10 4.60 2.07; C 4.38 5.95 2.15; C 2.49 0.17 2.33; C 1.14 0.55 2.48; C 0.02 -0.28 2.38"}}, {"copies": 3, "per_nm²": 2.5, "each_further_copy_eV": {"rev-vdW-DF2": 1.95, "r²SCAN+rVV10": 2.24, "optB88-vdW": 1.84, "RPBE": 2.87, "range": "1.03 eV, 46% of their mean size (0.40 eV without RPBE)", "signs": "agree"}, "mean_of_all_copies_eV": {"rev-vdW-DF2": 1.79, "r²SCAN+rVV10": 2.08, "optB88-vdW": 1.69, "RPBE": 2.68}, "in_rev-vdW-DF2": {"copies_by_their_bonds": {"C to 1 Al (×2)": 2, "C to 1 Al (×3)": 1}, "bonds_to_the_slab_Å": {"C–Al": "2.04 to 2.21"}, "to_the_nearest_other_copy_Å": "4.38 to 4.64", "mean_bader_charge_e": -1.2, "work_function_eV": 3.77, "largest_move_of_a_slab_atom_Å": 0.31, "structure_Å": "C 3.85 6.51 2.27; C 4.80 5.48 2.45; C 4.58 4.10 2.37; C 10.81 2.35 2.27; C 9.45 2.70 2.45; C 8.34 1.84 2.37; C -0.31 8.71 2.13; C -1.85 8.67 2.05; C -2.54 10.04 2.13"}}, {"copies": 4, "per_nm²": 3.3, "each_further_copy_eV": {"rev-vdW-DF2": 2.58, "r²SCAN+rVV10": 2.84, "optB88-vdW": 2.45, "RPBE": 4.01, "range": "1.56 eV, 53% of their mean size (0.39 eV without RPBE)", "signs": "agree"}, "mean_of_all_copies_eV": {"rev-vdW-DF2": 1.99, "r²SCAN+rVV10": 2.27, "optB88-vdW": 1.88, "RPBE": 3.01}, "in_rev-vdW-DF2": {"copies_by_their_bonds": {"C to 1 Al (×3)": 2, "C to 1 Al (×2)": 2}, "bonds_to_the_slab_Å": {"C–Al": "2.02 to 2.21"}, "to_the_nearest_other_copy_Å": "3.54 to 3.68", "mean_bader_charge_e": -1.41, "work_function_eV": 3.91, "largest_move_of_a_slab_atom_Å": 0.38, "structure_Å": "C 7.52 5.38 1.96; C 7.42 6.91 1.92; C 8.80 7.60 2.00; C -0.84 2.41 2.27; C 0.06 1.33 2.44; C -0.24 -0.04 2.37; C 1.33 6.03 2.32; C 2.71 5.74 2.45; C 3.78 6.64 2.33; C 6.20 -0.83 1.98; C 6.09 0.70 1.97; C 7.47 1.38 2.00"}}, {"copies": 5, "per_nm²": 4.1, "each_further_copy_eV": {"rev-vdW-DF2": 3.04, "r²SCAN+rVV10": 3.32, "optB88-vdW": 2.94, "RPBE": 4.63, "range": "1.69 eV, 49% of their mean size (0.38 eV without RPBE)", "signs": "agree"}, "mean_of_all_copies_eV": {"rev-vdW-DF2": 2.2, "r²SCAN+rVV10": 2.48, "optB88-vdW": 2.09, "RPBE": 3.33}, "in_rev-vdW-DF2": {"copies_by_their_bonds": {"C to 1 Al (×3)": 3, "C to 1 Al (×2)": 2}, "bonds_to_the_slab_Å": {"C–Al": "2.01 to 2.23"}, "to_the_nearest_other_copy_Å": "3.28 to 3.90", "mean_bader_charge_e": -1.49, "work_function_eV": 4.02, "largest_move_of_a_slab_atom_Å": 0.43, "structure_Å": "C 7.53 5.38 1.94; C 7.42 6.91 1.91; C 8.79 7.60 1.97; C -1.14 2.56 2.24; C -0.31 1.46 2.55; C -0.55 0.08 2.35; C 1.05 6.23 2.30; C 2.41 6.03 2.55; C 3.52 6.89 2.30; C 6.25 -0.85 1.92; C 6.18 0.67 1.85; C 7.54 1.36 1.95; C 2.89 1.17 1.89; C 2.77 2.70 1.92; C 4.17 3.33 1.91"}}, {"copies": 6, "per_nm²": 5.0, "each_further_copy_eV": {"rev-vdW-DF2": 3.27, "r²SCAN+rVV10": 3.71, "optB88-vdW": 3.13, "RPBE": 4.17, "range": "1.04 eV, 29% of their mean size (0.58 eV without RPBE)", "signs": "agree"}, "mean_of_all_copies_eV": {"rev-vdW-DF2": 2.38, "r²SCAN+rVV10": 2.69, "optB88-vdW": 2.27, "RPBE": 3.47}, "in_rev-vdW-DF2": {"copies_by_their_bonds": {"C to 1 Al": 2, "C to 1 Al (×3)": 2, "C to 1 Al (×2)": 2}, "bonds_to_the_slab_Å": {"C–Al": "2.03 to 2.20"}, "to_the_nearest_other_copy_Å": "3.21 to 3.42", "mean_bader_charge_e": -1.14, "work_function_eV": 4.31, "largest_move_of_a_slab_atom_Å": 0.47, "structure_Å": "C 8.19 0.18 4.04; C 7.57 0.90 3.09; C 8.04 2.09 2.36; C -2.10 10.45 1.95; C -1.80 8.95 1.96; C -0.32 8.63 2.08; C 4.83 3.50 2.27; C 3.69 3.33 3.20; C 3.54 3.95 4.38; C 9.41 5.48 1.92; C 7.88 5.39 1.93; C 7.19 6.74 1.91; C 3.73 6.75 2.20; C 2.32 6.79 2.38; C 1.43 5.71 2.26; C -0.21 2.29 2.19; C -0.67 0.96 2.35; C 0.02 -0.24 2.23"}}, {"copies": 8, "per_nm²": 6.6, "each_further_copy_eV": {"rev-vdW-DF2": 4.4, "r²SCAN+rVV10": 4.68, "optB88-vdW": 4.26, "RPBE": 5.62, "range": "1.36 eV, 29% of their mean size (0.42 eV without RPBE)", "signs": "agree"}, "mean_of_all_copies_eV": {"rev-vdW-DF2": 2.88, "r²SCAN+rVV10": 3.18, "optB88-vdW": 2.76, "RPBE": 4.01}, "in_rev-vdW-DF2": {"copies_by_their_bonds": {"C to 1 Al": 6, "C to 1 Al (×2); C to 2 Al": 2}, "bonds_to_the_slab_Å": {"C–Al": "1.97 to 2.24"}, "to_the_nearest_other_copy_Å": "3.12 to 3.31", "mean_bader_charge_e": -1.04, "work_function_eV": 4.54, "largest_move_of_a_slab_atom_Å": 0.46, "structure_Å": "C 4.91 6.92 4.54; C 4.02 6.58 3.59; C 3.82 7.24 2.27; C 6.40 -0.25 1.44; C 7.90 -0.19 1.69; C 8.30 1.25 1.95; C 6.95 6.70 1.88; C 7.95 5.59 1.69; C 9.29 6.22 1.39; C 6.36 3.67 4.09; C 5.47 3.09 3.27; C 4.58 3.80 2.31; C 0.99 5.92 2.24; C 0.44 7.04 3.04; C 0.98 7.74 4.06; C -0.05 -0.37 2.37; C -0.94 -0.12 3.53; C -0.66 0.67 4.58; C -2.79 9.25 4.03; C -2.20 9.73 2.93; C -2.47 11.00 2.21; C 10.62 4.27 4.19; C 10.33 3.52 3.11; C 11.28 2.87 2.18"}}, {"copies": 9, "per_nm²": 7.4, "each_further_copy_eV": {"rev-vdW-DF2": 4.39, "r²SCAN+rVV10": 4.96, "optB88-vdW": 4.15, "RPBE": 5.43, "range": "1.28 eV, 27% of their mean size (0.81 eV without RPBE)", "signs": "agree"}, "mean_of_all_copies_eV": {"rev-vdW-DF2": 3.05, "r²SCAN+rVV10": 3.38, "optB88-vdW": 2.92, "RPBE": 4.17}, "in_rev-vdW-DF2": {"copies_by_their_bonds": {"C to 1 Al": 8, "C to 1 Al (×2); C to 2 Al; H to 1 Al": 1}, "bonds_to_the_slab_Å": {"C–Al": "2.01 to 2.17", "H–Al": "2.02"}, "to_the_nearest_other_copy_Å": "3.01 to 3.29", "mean_bader_charge_e": -0.84, "work_function_eV": 4.63, "largest_move_of_a_slab_atom_Å": 0.52, "structure_Å": "C 5.11 3.87 4.79; C 4.79 3.43 3.56; C 4.61 4.29 2.35; C -1.98 1.46 4.06; C -1.23 1.33 2.95; C -0.69 2.43 2.13; C 7.10 7.41 2.19; C 6.26 7.52 3.40; C 6.22 8.55 4.26; C 5.54 0.63 1.87; C 6.59 -0.45 1.68; C 7.91 0.21 1.35; C 1.18 5.21 2.09; C 0.55 5.62 3.37; C 0.22 4.80 4.39; C -1.45 7.75 2.21; C -1.85 8.19 3.57; C -1.09 8.86 4.45; C 2.90 7.78 4.59; C 3.30 6.98 3.59; C 3.52 7.48 2.18; C 2.26 1.44 4.47; C 2.27 1.53 3.14; C 2.06 0.38 2.20; C 8.37 5.01 4.45; C 8.68 4.70 3.18; C 7.87 3.92 2.22"}}, {"copies": 10, "per_nm²": 8.3, "each_further_copy_eV": {"rev-vdW-DF2": 5.72, "r²SCAN+rVV10": 6.03, "optB88-vdW": 5.66, "RPBE": 7.73, "range": "2.07 eV, 33% of their mean size (0.37 eV without RPBE)", "signs": "agree"}, "mean_of_all_copies_eV": {"rev-vdW-DF2": 3.32, "r²SCAN+rVV10": 3.65, "optB88-vdW": 3.19, "RPBE": 4.52}, "in_rev-vdW-DF2": {"copies_by_their_bonds": {"C to 1 Al": 9, "C to 1 Al (×2); C to 2 Al": 1}, "bonds_to_the_slab_Å": {"C–Al": "2.01 to 2.16"}, "to_the_nearest_other_copy_Å": "2.94 to 3.17", "mean_bader_charge_e": -0.82, "work_function_eV": 4.53, "largest_move_of_a_slab_atom_Å": 0.63, "structure_Å": "C 3.60 3.63 4.66; C 4.28 3.45 3.52; C 3.99 4.11 2.21; C 0.32 3.03 4.03; C -0.89 2.89 3.48; C -1.39 3.00 2.07; C 7.19 7.47 2.20; C 7.72 6.55 3.25; C 7.41 6.57 4.55; C 5.51 0.51 1.79; C 6.62 -0.50 1.64; C 7.93 0.22 1.35; C 11.35 -0.05 2.19; C 10.66 -0.54 3.39; C 9.63 -0.02 4.07; C 0.62 5.34 1.94; C 1.11 5.82 3.25; C 0.36 6.01 4.34; C -1.34 7.84 2.26; C -1.58 8.45 3.58; C -0.67 8.86 4.48; C 3.73 7.01 4.62; C 4.28 6.84 3.41; C 3.76 7.38 2.11; C 1.83 0.47 4.49; C 2.66 0.77 3.48; C 2.38 1.32 2.13; C 7.50 2.47 4.36; C 7.75 3.48 3.52; C 7.02 3.82 2.28"}}], "denser_layers": "The search stopped once further copies bound over 3.5 eV more weakly than a lone one on PET-MAD. Beyond 9 in the cell further copies bind over 3.5 eV more weakly than a lone one in rev-vdW-DF2, so those rows are forced packings. A real layer may saturate well before that.", "whether_the_methods_agree_on_further_copies": {"margin_eV": 0.05, "on_each_member's_sign": {"agree": 9, "disagree": 0}, "on_each_pair's_order": {"agree": 34, "disagree": 2}}, "run_times": ["a search for a fragment's layers with the learned potential PET-MAD (170 atoms): 5,805 s on 16 vCPUs (AMD EPYC).", "anneals by molecular dynamics, and relaxations with a learned potential, and not DFT, 9 runs (98 to 170 atoms): 98 to 158 s each on one shared H100.", "relaxations with a learned potential, and not DFT, 9 runs (98 to 170 atoms): 1 to 3 s each on one shared H100.", "rev-vdW-DF2 relaxation of a slab in our DFT code, 37 runs (90 to 170 atoms): 31 to 485 s each on 16 vCPUs (AMD EPYC, Intel Xeon).", "rev-vdW-DF2 single point on a slab in our DFT code, with a search for lower electronic states, 11 runs (90 to 170 atoms): 22 to 1,152 s each on 16 vCPUs (AMD EPYC, Intel Xeon).", "r²SCAN+rVV10 single point on a slab in our DFT code, with a search for lower electronic states, 10 runs (90 to 170 atoms): 135 to 490 s each on 16 vCPUs (AMD EPYC, Intel Xeon).", "optB88-vdW single point on a slab in our DFT code, with a search for lower electronic states, 10 runs (90 to 170 atoms): 44 to 232 s each on 16 vCPUs (AMD EPYC, Intel Xeon).", "RPBE single point on a slab in our DFT code, with a search for lower electronic states, 10 runs (90 to 170 atoms): 33 to 205 s each on 16 vCPUs (AMD EPYC, Intel Xeon)."]}